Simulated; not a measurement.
{"formula": "Ba2Ca2SbAsO", "space_group": "I4mm", "property": "Mössbauer parameters", "of": {"nucleus": "121Sb"}, "method": {"name": "r²SCAN+rVV10", "program": "dft", "known_error": "In our tests its isomer shifts missed 16 measured ones by 0.5 mm/s on average, and its quadrupole couplings missed 83 measured ones of various elements, three of them Sb's, by 10% in the median."}, "notes": ["The parameters are for atoms at rest. Velocities are for the γ ray of 37.13 keV. The coupling is eQVzz, for the ground level's tabulated quadrupole moment Q of −543 mb (Stone, IAEA, INDC(NDS)-0833, 2021).", "The isomer shift is against InSb, from the density at the nucleus by a straight line that is fitted to the measured shifts of 16 sites. In our tests that line put InSb itself at +0.47 mm/s, and not at zero. How well it ranks similar crystals hasn't been tested.", "Spin–orbit coupling is left out, which can move the gradients at and beside Sb. In our tests it moved some heavy elements' by next to nothing, and Bi's in Bi₂Se₃ by over half.", "The remaining notes are on the crystal's structure and ground state.", "Without spin–orbit coupling, a narrow gap in r²SCAN+rVV10 of a compound of Sb, Te, Hg or Tl can be too wide as well as too narrow.", "With spin–orbit coupling a gap in r²SCAN+rVV10 is usually too narrow, so it needn't be nearer the real one than the gap without."], "values": {"sites": {"Sb": {"isomer_shift_mm_per_s": 1.58, "quadrupole_coupling_mm_per_s": -1.12, "Vzz_1e21_V_per_m2": 2.56, "asymmetry": 0, "Vzz_axis": "along c (towards a neighbouring Ba)"}}}, "structure": {"cell": {"a": 4.783, "c": 17.33}, "sites": [["Ba", "2a", 0, 0, 0], ["Ba", "2a", 0, 0, 0.3365], ["Ca", "4b", 0, 0.5, 0.1602], ["Sb", "2a", 0, 0, 0.7908], ["As", "2a", 0, 0, 0.5398], ["O", "2a", 0, 0, 0.1581]], "relaxed_in": "r²SCAN+rVV10", "starting_structure": "a calculated one from the Open Quantum Materials Database"}, "ground_state": {"method": "r²SCAN+rVV10", "program": "dft", "energy_above_hull_meV_per_atom": 8, "magnetic_order": "none"}, "notes_on_the_results": {"notes": ["By Löwdin's projections, Sb's valence shell holds 1.50 s and 4.10 p electrons, of which the p orbital along the axis of Vzz holds 1.38 electrons, and the two across it 1.36 each on average. These counts move charge from anions to cations, so they compare only between sites with like neighbours, and to about 0.03 electron. In our tests an imbalance of under 0.2 electron followed the gradient poorly. In a few test crystals an s electron was worth about −19 mm/s of shift, and a p electron +1."]}, "run_times": {"this_property": ["r²SCAN+rVV10 single point with electric field gradients (7 atoms, 243 k-points): 18 s on 4 vCPUs (AMD EPYC).", "r²SCAN+rVV10 single point (7 atoms, 243 k-points): 18 s on 4 vCPUs (AMD EPYC).", "Together these used 2.4 vCPU-minutes."]}}